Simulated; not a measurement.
{"fragment": "SiH2Cl2", "formula": "SiH2Cl2", "covered_by": "CH2CHCH2*, 2 in the cell, or 1.7 a nm²", "face": "NiSi(111)", "about": "Part of a network of reactions for the thermal atomic layer deposition of NiSi on itself. The slab was cut from the crystal at rev-vdW-DF2's lattice (a = 5.156, b = 3.364, c = 5.600 Å), and is 8.2 Å thick, with its lowest 57% of atoms held and Ni and Si outermost. In rev-vdW-DF2 it had the lowest surface energy, by only 1 to 3%, of 39 endings of 9 low-index faces that aren't polar, each in its smallest cell, at chemical potentials midway between those of the film's equilibria with its two neighbouring solids. In rev-vdW-DF2's tests of this slab with Cl, CO and an adatom, a finer k-mesh than the energies' moved an energy of adsorption by up to 0.01 eV (0.8%), a wider cell (where the site was the same) by 0.009 eV (0.7%), and more held layers by 0.03 eV (2.3%), where the percentages are of those energies' mean size.", "method": "Plane-wave PAW DFT in our DFT code. rev-vdW-DF2 made the structures and vibrations, from starts that learned potentials proposed, and r²SCAN+rVV10, optB88-vdW and RPBE are single points on those structures. optB88-vdW is close kin to rev-vdW-DF2, so their agreement shows little. RPBE has no dispersion, so it binds large fragments too weakly, to the slab and to each other. A star marks what is adsorbed. Energies are electronic, with no zero-point energy unless they say so. PET-MAD ran with D3 dispersion. The slab is Ni42Si48, with its lowest 51 atoms held, in a cell of 1.16 nm² by 27.5 Å, with a dipole correction. Its k-mesh is 2×2 shifted for structures and 3×3 shifted for energies, which are extrapolated from a Gaussian smearing of 0.2 eV. Each energy had a search for lower electronic states. rev-vdW-DF2's also tested for a magnet, and the other methods have spin only where it found one. In a bond or a structure the slab's atoms are marked (s) and the layer's (l), and z is from the slab's highest atom under the layer alone. Atoms count as bonded within 1.22 times the sum of their covalent radii plus 0.1 Å, and hollows of different stacking aren't told apart. Wavenumbers are with the slab held still, so by the reduced mass the stretch of a bond to one of its atoms is too low, by up to about half where that atom is much the lighter. The layer is held still too, so the stretch of a heavy atom's bond to one of its light atoms can be several times too low. The layer's copies are spectators, and whatever the equation names is added to them. Every structure has that same count, which stay whole on the slab but are arranged anew, and its energy is taken against the layer alone, as its own search arranged it, which needn't be the lowest way. What is added can squeeze the spectators into the rest of a small cell, which can cost more than on a wide face at this coverage. Only a metal atom that is added, bare or in a complex, may bond to spectators, and not if one of its ligands is their like. Any other bond to one counts as another species, and so as another step. Whether such a layer would form, or last at a process's temperature, isn't tested here.", "the_layer_alone_in_rev-vdW-DF2": {"copies_by_their_bonds": {"C to 1 Si (×3)": 2}}, "known_errors": ["Against 9 binding energies of H, O and small molecules on Ru, Rh and Ir, derived from measurements, the mean absolute error was 0.33 eV (29% of the mean size) in rev-vdW-DF2, 0.49 (43%) in r²SCAN+rVV10, 0.33 (29%) in optB88-vdW and 0.29 (25%) in RPBE. In rev-vdW-DF2, all of them were too strong. RPBE's error is mostly that of NH₃ and two alkanes, which it binds too weakly or not at all. In rev-vdW-DF2, 7 differences between them of over 0.2 eV (0.61 on average) were 25% off, and 100% had the right sign. So rev-vdW-DF2 missed our pass mark (0.2 eV and 25%, with differences under 50% off and 85% right in sign). Trends between faces are barely tested. No measured case had a halogen, a precursor or a large ligand, or was on Mo or a compound.", "That check is of clean faces. Among spectators only two values were checked, water's binding among O on Ru and CO's barrier to burning among O on Rh (with 0.44 of a layer, against the measured 0.5), and the mean absolute error was 0.18 eV (20% of the mean size) in rev-vdW-DF2, 0.33 (37%) in r²SCAN+rVV10, 0.18 (21%) in optB88-vdW and 0.27 (30%) in RPBE. These are too few for a pass.", "A lower arrangement may exist. A fragment that is no step's reactant has seldom had such a start.", "Of 161 random states and tops on covered faces, a search twice as long from another seed found one lower by over 0.1 eV for 29 (18%), by 1.12 eV at most, and only a higher one for 25. It found one for 1 of the 2 that had none.", "In 14 random cases with no spin in the narrower cells, VASP's r²SCAN+rVV10 gave the saddles' heights over their two ends within 0.008 eV of this program's on average (1.0% of their mean size), and 0.04 eV at worst."], "search": "The learned potential PET-MAD relaxed 56 starts, and then 32 changes to the lowest. The starts brought the free molecule down onto the layer or into a hole in it, or took its poses from the clean face, so a lower form may lie behind a barrier. Some were set aside, as it broke up (1 start). Another learned potential relaxed the lowest again. DFT relaxed 6 of the proposed structures.", "reaction": "SiH2Cl2(g) → SiH2Cl2*", "its_energy_eV": {"covered": {"rev-vdW-DF2": -0.42, "r²SCAN+rVV10": -0.44, "optB88-vdW": -0.53, "RPBE": 0.21, "range": "0.74 eV, 185% of their mean size (0.11 eV without RPBE)", "signs": "differ, but only by RPBE's"}, "clean": {"rev-vdW-DF2": -0.4, "r²SCAN+rVV10": -0.42, "optB88-vdW": -0.49, "RPBE": 0.21}}, "rise_from_the_clean_face_eV": {"rev-vdW-DF2": -0.02, "r²SCAN+rVV10": -0.02, "optB88-vdW": -0.04, "RPBE": 0.0, "range": "0.04 eV, of values near zero (0.02 eV without RPBE)", "signs": "too near zero to tell"}, "in_rev-vdW-DF2": {"bonded": "it lies clear of the slab", "bonded_on_the_clean_face": "no bond to the slab", "bonds_to_the_slab_Å": "none, and the nearest contact is 3.27 Å", "own_bonds_Å": {"Cl1–Si2": 2.06, "Si2–H3": 1.48, "Si2–H4": 1.48, "Si2–Cl5": 2.06}, "bader_charge_e": -0.04, "bader_charges_e": {"Cl1": -0.75, "Si2": 2.74, "H3": -0.63, "H4": -0.64, "Cl5": -0.76}, "work_function_eV": {"the_layer_alone": 4.2, "with_it": 4.04}, "wavenumbers_cm-1": "16 26 29 41 46 78 176 493 543 560 678 830 901 2188 2210", "to_the_nearest_spectators_Å": ["Cl1–H(l) 3.02", "Cl5–H(l) 3.27"], "structure_Å": "Cl1 0.00 0.00 3.52; Si2 -1.61 -1.28 3.69; H3 -1.87 -1.49 5.13; H4 -1.31 -2.52 2.94; Cl5 -3.28 -0.39 2.87; H(l) 2.41 -0.50 1.77; H(l) -2.95 2.69 1.83"}, "run_times": ["a search for a fragment's layers with the learned potential PET-MAD (154 atoms): 4,420 s on 16 vCPUs (AMD EPYC).", "anneals by molecular dynamics, and relaxations with a learned potential, and not DFT (106 atoms): 54 s on one shared H100.", "relaxations with a learned potential, and not DFT, 2 runs (106 to 111 atoms): 1 s each on one shared H100.", "rev-vdW-DF2 relaxation of a slab in our DFT code, 9 runs (106 to 111 atoms): 80 to 1,054 s each on 16 vCPUs (AMD EPYC, Intel Xeon).", "rev-vdW-DF2 single point on a slab in our DFT code, with a search for lower electronic states, 3 runs (106 to 111 atoms): 76 to 421 s each on 16 vCPUs (AMD EPYC, Intel Xeon).", "a search for a fragment's poses with the learned potential PET-MAD (95 atoms): 630 s on 16 vCPUs (AMD EPYC).", "a search for a fragment's poses among spectators with the learned potential PET-MAD (111 atoms): 265 s on 16 vCPUs (Intel Xeon).", "r²SCAN+rVV10 single point on a slab in our DFT code, with a search for lower electronic states, 2 runs (106 to 111 atoms): 193 to 384 s each on 16 vCPUs (AMD EPYC, Intel Xeon).", "optB88-vdW single point on a slab in our DFT code, with a search for lower electronic states, 2 runs (106 to 111 atoms): 52 to 74 s each on 16 vCPUs (AMD EPYC).", "RPBE single point on a slab in our DFT code, with a search for lower electronic states, 2 runs (106 to 111 atoms): 72 to 92 s each on 16 vCPUs (AMD EPYC, Intel Xeon).", "rev-vdW-DF2 force constants of an adsorbate by finite differences in our DFT code (111 atoms): 402 s on 16 vCPUs (AMD EPYC)."]}